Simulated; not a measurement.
{"material": "amorphous Ta₅₁Al₂₆Ge₂₃ oxide", "family": "optical oxide films and glasses", "design": {"base": "Ta", "second": "Al", "second_percent": 26, "third": "Ge", "third_percent": 23, "fourth": null, "fourth_percent": 0}, "nominal_atomic_percent": {"Al": 8.32, "Ge": 7.36, "O": 68.0, "Ta": 16.32}, "method": "One cell of this glass, which learned potentials quenched from the melt and DFT then relaxed. One cell's values scatter about the glass's. Springs kept the hot anions from pairing. So fast a quench leaves more disorder than a real glass has, and the composition may really crystallise or unmix. VASP then calculated the cells in r²SCAN+rVV10 at one k-point, without spin. A cell counts as relaxed if no force is over 0.15 eV/Å. A learned potential proposes how the ions follow a strain or a field, and directions in which it slides are pinned. That can leave one cell's modulus a fifth too high. The moduli are Voigt's averages, an upper bound. Neighbours are counted within 1.32 times the cation's usual distance to its three nearest anions, and their means are over the cations. The mean bond length averages each kind of bond's median. The formation energy is from the elements' crystals and molecules, whose runs had their own cutoff and k-meshes, with no correction. The electrons' responses are plain r²SCAN's. The spectrum is of independent electrons on a finer mesh, with the empty bands raised by HSE06's shift. Tauc's line is fitted where α is 30,000 to 200,000 per cm, and no gap is given where it ends well below the cells' lowest transitions. The index is at 633 nm, from ε∞ in a finite field, with that spectrum's dispersion.", "check_against_measurements": {"summary": "Against measurements on dense films and bulk glasses of oxides and oxynitrides, this method's mean error, and its root-mean-square error in a change, were: density 1% low and 5% (45 cases); Young's modulus 18% low and 21% (29 cases); index 1% high and 3% (34 cases); dielectric constant κ 3% low and 37% (76 cases); Tauc gap 13% low and 23% (31 cases, and 1 with no value). Over amorphous materials of all sorts, they were 1% high and 2% for 50 bond lengths, and 1% high and 13% for 53 coordination numbers. No formation energy or thermal conductivity was compared.", "properties": {"density": {"bar": "met", "least_change_taken_as_resolved": "12%"}, "Young's modulus": {"bar": "missed, with an error in a change of 21% (23% among films), against a bar of 11% and 64% for predicting no change", "least_change_taken_as_resolved": "26%"}, "refractive index": {"bar": "missed, with an error in a change of 4.1% among films, against a bar of 3.5% and 19% for predicting no change", "least_change_taken_as_resolved": "7%"}, "dielectric constant κ": {"bar": "missed, with an error in a change of 37% (45% among films), against a bar of 15% and 90% for predicting no change", "least_change_taken_as_resolved": "57%"}, "Tauc gap": {"bar": "missed, with an error in a change of 23%, against a bar of 9% and 39% for predicting no change", "least_change_taken_as_resolved": "26%"}, "mean bond length": {"bar": "missed, with an error in a change of 2.7% among films, against a bar of 2% and 22% for predicting no change", "least_change_taken_as_resolved": "4%"}, "mean coordination number": {"bar": "missed, with an error in a change of 13% (15% among films), against a bar of 10% and 69% for predicting no change", "least_change_taken_as_resolved": "17%"}}}, "atoms_in_the_cell": {"Al": 8, "Ge": 8, "O": 68, "Ta": 16}, "density_g_per_cm3": 5.505, "youngs_modulus_gpa": 70.862, "mean_coordination": 4.812, "mean_bond_length_angstrom": 1.861, "formation_energy_ev_per_atom": -2.744, "bulk_modulus_gpa": 51.465, "shear_modulus_gpa": 27.887, "failures": [], "structure_from_the_learned_potential": {"cubic_cell_side_angstrom": 11.309, "positions_angstrom": {"Al": [[1.483, 4.116, 8.073], [2.626, 5.279, 5.571], [10.321, 8.033, 0.693], [0.405, 1.388, 9.129], [3.004, 8.279, 4.875], [5.593, 0.756, 8.84], [4.218, 2.848, 6.633], [2.723, 0.247, 1.841]], "Ge": [[3.629, 6.206, 2.929], [0.513, 9.713, 7.612], [5.11, 3.659, 9.485], [0.735, 5.467, 1.623], [10.74, 5.137, 4.424], [7.758, 9.395, 1.02], [10.767, 5.553, 10.052], [5.474, 11.269, 0.527]], "O": [[10.538, 8.715, 7.029], [7.751, 5.386, 1.588], [10.745, 9.551, 0.022], [2.936, 4.056, 6.844], [8.981, 9.74, 9.058], [8.615, 8.652, 4.389], [0.085, 11.045, 8.639], [7.482, 2.76, 3.478], [6.668, 10.125, 11.185], [4.16, 10.682, 1.456], [10.731, 5.091, 2.667], [1.031, 5.152, 4.957], [3.904, 9.563, 5.646], [1.159, 10.964, 1.406], [8.436, 0.56, 4.117], [6.654, 5.753, 10.761], [10.009, 6.702, 4.794], [10.176, 1.237, 2.041], [8.845, 10.622, 1.64], [1.25, 3.95, 0.982], [6.485, 3.215, 10.45], [9.712, 3.827, 4.948], [11.165, 6.414, 0.314], [8.226, 2.786, 6.522], [4.924, 0.791, 10.426], [3.546, 6.734, 9.69], [3.26, 1.491, 6.078], [2.866, 1.779, 0.926], [1.791, 2.434, 8.866], [4.941, 2.375, 8.226], [3.598, 4.999, 4.152], [9.343, 4.583, 10.356], [10.453, 10.246, 4.592], [3.846, 7.814, 3.463], [0.728, 4.427, 9.76], [7.248, 7.661, 9.041], [1.446, 10.466, 6.323], [8.362, 2.746, 1.047], [1.62, 5.916, 7.934], [6.621, 10.532, 5.35], [9.553, 0.643, 10.566], [0.595, 1.446, 10.872], [5.416, 7.764, 11.176], [4.817, 7.982, 7.934], [10.201, 1.952, 8.381], [8.569, 7.928, 0.429], [2.422, 0.394, 3.593], [8.532, 6.524, 7.003], [6.792, 8.39, 2.155], [0.25, 1.644, 5.476], [1.264, 8.363, 4.588], [10.233, 6.97, 9.224], [5.016, 5.851, 1.918], [7.33, 0.9, 8.806], [6.061, 7.682, 5.561], [5.591, 3.315, 5.651], [5.392, 5.143, 8.61], [7.891, 8.988, 6.766], [1.769, 8.792, 8.422], [3.062, 6.955, 6.101], [10.755, 8.134, 2.391], [9.286, 0.261, 6.756], [5.278, 10.71, 7.82], [7.418, 5.469, 4.667], [3.606, 3.747, 10.368], [2.137, 6.372, 1.971], [11.283, 3.819, 7.131], [6.564, 0.783, 1.673]], "Ta": [[5.548, 9.445, 6.474], [2.041, 2.845, 11.015], [7.821, 7.19, 5.409], [8.905, 8.016, 8.239], [2.827, 7.297, 8.074], [8.259, 1.281, 2.33], [5.529, 6.912, 9.48], [7.32, 3.619, 5.067], [1.848, 0.645, 5.298], [9.028, 0.288, 8.824], [10.803, 0.015, 0.693], [6.436, 6.786, 1.181], [7.839, 4.22, 0.086], [10.164, 2.541, 6.475], [8.588, 10.49, 5.336], [10.778, 8.448, 4.19]]}}, "structure_relaxed_by_dft": {"cubic_cell_side_angstrom": 11.297, "positions_angstrom": {"Al": [[1.477, 4.113, 8.068], [2.623, 5.275, 5.567], [10.316, 8.014, 0.686], [0.418, 1.376, 9.114], [3.007, 8.268, 4.867], [5.579, 0.76, 8.827], [4.212, 2.845, 6.629], [2.725, 0.236, 1.846]], "Ge": [[3.625, 6.192, 2.919], [0.504, 9.699, 7.598], [5.103, 3.663, 9.479], [0.732, 5.45, 1.621], [10.723, 5.127, 4.421], [7.757, 9.383, 1.026], [10.76, 5.551, 10.026], [5.47, 11.25, 0.526]], "O": [[10.518, 8.703, 6.988], [7.755, 5.373, 1.582], [10.731, 9.53, 0.002], [2.931, 4.056, 6.844], [8.97, 9.74, 9.038], [8.61, 8.658, 4.365], [0.069, 11.032, 8.625], [7.479, 2.762, 3.463], [6.679, 10.116, 11.166], [4.166, 10.658, 1.473], [10.703, 5.089, 2.662], [1.028, 5.135, 4.954], [3.894, 9.568, 5.623], [1.161, 10.932, 1.419], [8.442, 0.582, 4.127], [6.634, 5.749, 10.752], [9.993, 6.695, 4.8], [10.184, 1.236, 2.053], [8.854, 10.605, 1.659], [1.23, 3.918, 0.997], [6.467, 3.202, 10.454], [9.694, 3.809, 4.929], [11.149, 6.399, 0.312], [8.208, 2.81, 6.548], [4.902, 0.773, 10.41], [3.544, 6.742, 9.693], [3.259, 1.488, 6.085], [2.869, 1.768, 0.939], [1.792, 2.434, 8.856], [4.927, 2.374, 8.221], [3.584, 4.98, 4.143], [9.321, 4.596, 10.3], [10.455, 10.246, 4.59], [3.844, 7.805, 3.451], [0.732, 4.416, 9.758], [7.242, 7.656, 9.022], [1.451, 10.441, 6.32], [8.379, 2.743, 1.034], [1.616, 5.912, 7.943], [6.613, 10.51, 5.309], [9.542, 0.643, 10.573], [0.615, 1.41, 10.855], [5.421, 7.776, 11.176], [4.807, 7.984, 7.921], [10.199, 1.957, 8.39], [8.563, 7.909, 0.428], [2.415, 0.398, 3.585], [8.527, 6.52, 6.994], [6.793, 8.385, 2.173], [0.26, 1.648, 5.514], [1.27, 8.334, 4.586], [10.239, 6.986, 9.215], [5.013, 5.824, 1.909], [7.311, 0.929, 8.809], [6.042, 7.678, 5.549], [5.586, 3.316, 5.65], [5.377, 5.144, 8.589], [7.888, 8.982, 6.746], [1.752, 8.781, 8.427], [3.063, 6.944, 6.093], [10.746, 8.121, 2.383], [9.267, 0.279, 6.761], [5.296, 10.705, 7.797], [7.409, 5.473, 4.66], [3.597, 3.754, 10.36], [2.137, 6.363, 1.952], [11.254, 3.849, 7.135], [6.566, 0.792, 1.66]], "Ta": [[5.546, 9.435, 6.449], [2.042, 2.829, 11.008], [7.816, 7.194, 5.398], [8.9, 8.014, 8.23], [2.826, 7.298, 8.069], [8.26, 1.289, 2.327], [5.523, 6.91, 9.481], [7.319, 3.62, 5.062], [1.849, 0.639, 5.295], [9.011, 0.309, 8.824], [10.797, 0.003, 0.7], [6.435, 6.781, 1.19], [7.834, 4.215, 0.076], [10.144, 2.552, 6.485], [8.588, 10.483, 5.329], [10.769, 8.436, 4.187]]}}, "run_times": ["melt and quench on the learned potential PET-MAD-S 1.6 (with VASP's single points, to correct its pressure), 6 runs (97 to 103 atoms): 4,322 to 6,816 s each on 4 vCPUs (Intel Xeon).", "r²SCAN+rVV10 relaxation in VASP, 6 runs (97 to 103 atoms): 423 to 4,990 s each on 16 vCPUs (AMD EPYC, Intel Xeon).", "r²SCAN response to a field in VASP, 4 runs (97 to 103 atoms): 1,376 to 2,833 s each on 16 vCPUs (AMD EPYC, Intel Xeon).", "r²SCAN+rVV10 force constants in VASP, 4 runs (97 to 103 atoms): 832 to 1,001 s each on 16 vCPUs (AMD EPYC, Intel Xeon).", "r²SCAN+rVV10 elastic constants in VASP, 6 runs (97 to 103 atoms): 1,670 to 2,721 s each on 16 vCPUs (AMD EPYC, Intel Xeon).", "HSE06 levels in VASP, 4 runs (97 to 103 atoms): 257 to 318 s each on 16 vCPUs (AMD EPYC).", "r²SCAN optical spectrum in VASP, 4 runs (97 to 103 atoms): 565 to 898 s each on 16 vCPUs (AMD EPYC, Intel Xeon)."]}